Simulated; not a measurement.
{"material": "amorphous SiO₂/largely crystalline HfO₂ with an oxide layer of 75% Ti and 25% In", "family": "dipole layers between amorphous silica and largely crystalline hafnia", "design": {"dopant": "In", "codopant": "Ti", "share": 75}, "added_cations_1e14_per_cm2": {"In": 1.81, "Ti": 5.44}, "method": "Learned potentials made this structure. NEP89 quenched the two films, and PET-MAD relaxed them, and then, with every mass set to 25 u, melted the middle of the stack at 5000 K, held it at 3200 K for 4.5 ps, cooled it to 1400 K in 9 ps and then to 100 K, and relaxed it. r²SCAN at 500 eV (PAW, Γ point, dipole correction) then relaxed it for up to 12 steps, towards 0.12 eV/Å. Atoms tagged 0 stayed where the potentials put them, and those tagged 2 moved as one body. The undoped stacks' and crystalline oxides' values were calculated beforehand in the DFT code, with the same PAW files. A threshold shift is the vacuum step of a blank, which is the same stack with a layer of HfO₂, less this stack's.", "check_against_measurements": "This method missed its check: for six elements, differences between mean shifts were 0.32 V off, where 0.25 was allowed and predicting no change gives 0.44. That supports a large change's direction, and not its size. The other quantities are unchecked. No measured shift was compared for In. Measured with Ti alone, in other stacks: about +0.25 V for 1 nm of its oxide (Maeng et al., Applied Physics Letters 96, 082905, 2010).", "limits": "There is no silicon channel, gate metal or fixed charge, and the layer was put at the interface by hand. The potentials have no explicit long-range electrostatics. PET-MAD's energies favour large dipoles more than r²SCAN's do, so it probably exaggerates differences between layers. The slab's free faces can set its gap. The melt's height is fixed by an assumed volume for each oxide, which the added thickness mostly repeats.", "note": "This is one small glass. Its step scatters from glass to glass by 0.6 to 1.2 V, depending on the layer, so only the mean of many is a prediction. A state's shares are as the DFT code divides it among the atoms, and another division would give other shares.", "zero_of_the_shifts": "The blank only adds HfO₂ to HfO₂, which should shift nothing, yet its vacuum step lies 0.26 ± 0.05 V from that of the stack with no layer, for an unknown cause. So the zero of these shifts is unsure by about that much, and those from the blank were mostly more negative than the measured ones. This layer's mean shift is negative from the blank and positive from the stack with no layer, so the calculation doesn't show which way it moves a threshold.", "threshold_shift_of_all_cells_V": {"mean": -0.133, "standard_error": 0.06, "cells": 127, "mean_from_the_stack_with_no_layer": 0.128}, "r2SCAN": {"vacuum_step_hafnia_less_silica_eV": 0.662, "slab_gap_eV": 2.73, "highest_filled_state_shares": {"O": 0.96, "Si": 0.0, "Hf": 0.04, "Ti": 0.0, "In": 0.0}, "lowest_empty_state_shares": {"O": 0.19, "Si": 0.02, "Hf": 0.0, "Ti": 0.79, "In": 0.0}, "threshold_shift_V": -2.27, "largest_force_left_eV_per_angstrom": 0.084, "dopants": {"In": {"effective_coordination_number": 5.0, "oxygen_bond_angstrom": 2.121, "share_of_its_oxygens_on_Si": 0.18, "share_of_its_oxygens_on_Hf": 0.82}, "Ti": {"effective_coordination_number": 4.33, "oxygen_bond_angstrom": 1.862, "share_of_its_oxygens_on_Si": 0.45, "share_of_its_oxygens_on_Hf": 0.41}}, "Si_O_Si_bridges": 40, "oxygens_on_one_Si": 15, "O_O_bonds": 0}, "structure_from_the_learned_potentials": {"cell_angstrom": [10.5, 10.5, 29.0], "elements": "O O O Si O Si O Si O O O Si Si O Si O Si O O Si O O O Si Si O O O Si Si O Si O Si O Si O Si O Si O O Si O Si O O O O Si O O O O O O O O O O Si O Si O Si O O O O O Si O Hf Hf O Hf O O O O O O Hf O Hf Hf O Hf O Hf O O O O O Hf Hf Hf O O Hf O Hf O O O O Hf Hf O O O Hf O O O Hf O O Hf O O O Hf O O O O O O Hf O Hf O O O Hf O O Hf O O Hf O O O Ti O O Ti O Ti O O O In O O Ti In O O Ti Ti O O O", "tags": "11101001101000111110100100000011100101010110010010110101001111001000111022211212212212111122111211121212112121212212112221222121211121221212122111111111111111111111111", "positions_angstrom": [[2.748, 5.653, 9.947], [4.767, 0.869, 12.596], [4.545, 0.209, 9.817], [3.048, 6.274, 8.486], [8.952, 6.96, 10.429], [3.704, 4.766, 6.021], [3.866, 1.414, 7.532], [5.502, 9.713, 10.709], [0.524, 8.171, 11.956], [5.513, 8.206, 5.406], [7.71, 5.482, 12.244], [8.765, 9.824, 6.339], [5.03, 0.634, 8.348], [2.208, 0.648, 5.582], [2.621, 4.252, 13.925], [6.788, 0.04, 11.227], [5.694, 7.349, 9.032], [8.528, 8.794, 12.138], [8.521, 1.48, 9.829], [8.962, 6.721, 6.53], [6.261, 6.269, 10.103], [8.94, 5.704, 7.81], [10.147, 10.12, 5.495], [2.969, 4.425, 10.994], [7.987, 1.631, 8.326], [7.657, 6.452, 5.56], [0.04, 3.918, 8.967], [5.44, 9.821, 7.457], [5.764, 9.775, 5.85], [8.961, 4.293, 8.606], [4.79, 8.905, 11.894], [7.674, 10.101, 12.526], [0.658, 1.309, 9.367], [3.611, 1.467, 5.931], [2.461, 5.691, 5.418], [6.02, 8.467, 16.627], [8.666, 0.412, 7.529], [8.514, 1.99, 11.4], [1.766, 6.825, 7.665], [0.301, 10.349, 8.902], [6.324, 6.992, 7.604], [8.092, 4.492, 9.909], [2.557, 1.279, 14.068], [6.371, 1.542, 8.398], [6.106, 6.777, 5.998], [8.75, 0.822, 12.511], [8.414, 3.063, 7.676], [5.112, 5.533, 5.595], [0.971, 9.328, 15.111], [1.471, 6.856, 6.056], [6.216, 8.728, 9.643], [10.078, 9.31, 9.826], [4.819, 0.511, 5.254], [3.012, 2.698, 13.422], [8.879, 8.308, 6.935], [4.373, 3.606, 10.876], [3.632, 4.993, 7.642], [3.628, 3.132, 5.609], [3.065, 8.543, 13.749], [9.93, 2.806, 11.35], [9.656, 8.249, 11.122], [6.667, 9.816, 13.756], [1.202, 9.896, 6.001], [1.726, 8.403, 5.521], [7.728, 5.87, 10.715], [1.096, 9.805, 7.605], [4.09, 7.516, 8.685], [7.354, 10.024, 5.522], [7.134, 2.765, 11.775], [1.902, 3.244, 10.647], [0.48, 2.839, 10.112], [10.402, 6.494, 5.788], [4.139, 9.455, 23.312], [9.396, 9.45, 23.324], [5.285, 0.702, 23.746], [6.123, 9.473, 19.305], [4.243, 2.61, 17.293], [0.359, 2.45, 21.927], [9.573, 7.719, 19.98], [5.611, 5.954, 21.926], [5.282, 4.205, 23.741], [9.305, 3.748, 19.441], [4.135, 5.952, 23.311], [8.141, 2.45, 21.741], [0.615, 0.484, 16.558], [1.476, 0.702, 22.209], [6.661, 4.275, 20.086], [9.243, 7.837, 17.802], [0.855, 2.048, 17.769], [9.671, 5.663, 19.927], [0.362, 9.452, 21.928], [8.137, 5.954, 21.74], [2.516, 10.113, 17.139], [9.281, 1.192, 19.632], [2.748, 7.678, 17.881], [1.471, 7.701, 22.205], [2.728, 8.335, 15.913], [4.2, 4.453, 16.937], [6.477, 7.689, 20.21], [2.845, 0.707, 23.684], [2.374, 9.371, 19.142], [0.038, 7.696, 23.739], [2.3, 6.011, 19.113], [5.281, 7.702, 23.742], [9.558, 6.682, 16.123], [6.625, 0.725, 20.122], [8.1, 0.702, 23.702], [6.114, 5.971, 19.138], [4.136, 2.452, 23.313], [9.196, 4.223, 16.433], [2.884, 5.948, 21.722], [9.262, 0.873, 16.121], [1.473, 4.2, 22.206], [2.89, 9.463, 21.724], [8.118, 9.336, 18.684], [5.616, 9.455, 21.932], [0.371, 2.443, 19.561], [4.192, 10.118, 19.124], [2.842, 4.203, 23.68], [9.393, 2.448, 23.323], [0.356, 5.949, 21.923], [7.957, 2.843, 14.398], [8.096, 7.703, 23.697], [6.727, 4.203, 22.223], [0.038, 4.199, 23.741], [3.786, 0.432, 14.838], [2.889, 2.45, 21.723], [1.132, 4.318, 14.534], [2.842, 7.704, 23.674], [1.203, 0.439, 20.076], [9.657, 9.771, 19.994], [5.455, 3.685, 13.452], [9.391, 5.948, 23.322], [8.162, 6.162, 18.478], [8.095, 4.201, 23.697], [8.145, 9.46, 21.741], [0.611, 5.3, 16.195], [0.043, 0.699, 23.744], [1.756, 7.718, 20.155], [6.731, 0.703, 22.226], [2.217, 4.829, 17.399], [5.616, 2.452, 21.933], [6.726, 7.703, 22.224], [1.182, 4.409, 20.081], [3.69, 4.713, 15.048], [1.707, 6.786, 15.505], [1.43, 9.1, 13.341], [1.486, 1.589, 15.197], [6.144, 5.217, 17.193], [4.797, 9.728, 13.582], [0.278, 6.21, 18.31], [7.187, 4.202, 13.489], [7.184, 5.455, 14.795], [7.212, 2.406, 17.36], [7.486, 7.816, 16.389], [7.535, 2.479, 19.414], [4.188, 5.374, 18.931], [6.07, 10.046, 17.145], [5.215, 2.556, 12.123], [4.344, 0.68, 17.025], [5.511, 7.772, 18.003], [4.854, 8.46, 15.473], [7.895, 5.686, 16.375], [8.44, 2.48, 16.117], [0.203, 9.364, 18.155], [2.749, 5.024, 12.481], [1.88, 0.308, 12.918]]}, "structure_after_r2SCAN": {"cell_angstrom": [10.5, 10.5, 29.0], "elements": "O O O Si O Si O Si O O O Si Si O Si O Si O O Si O O O Si Si O O O Si Si O Si O Si O Si O Si O Si O O Si O Si O O O O Si O O O O O O O O O O Si O Si O Si O O O O O Si O Hf Hf O Hf O O O O O O Hf O Hf Hf O Hf O Hf O O O O O Hf Hf Hf O O Hf O Hf O O O O Hf Hf O O O Hf O O O Hf O O Hf O O O Hf O O O O O O Hf O Hf O O O Hf O O Hf O O Hf O O O Ti O O Ti O Ti O O O In O O Ti In O O Ti Ti O O O", "tags": "11101001101000111110100100000011100101010110010010110101001111001000111022211212212212111122111211121212112121212212112221222121211121221212122111111111111111111111111", "positions_angstrom": [[2.71, 5.699, 9.944], [4.762, 1.051, 12.63], [4.501, 0.239, 9.806], [3.048, 6.274, 8.486], [9.034, 7.019, 10.431], [3.704, 4.766, 6.021], [3.866, 1.414, 7.532], [5.46, 9.781, 10.735], [0.469, 8.396, 12.062], [5.513, 8.206, 5.406], [7.785, 5.592, 12.243], [8.765, 9.824, 6.339], [5.03, 0.634, 8.348], [2.208, 0.648, 5.582], [2.637, 4.533, 13.992], [6.744, 0.125, 11.215], [5.7, 7.384, 9.037], [8.421, 8.844, 12.071], [8.521, 1.53, 9.834], [8.962, 6.721, 6.53], [6.326, 6.336, 10.102], [8.94, 5.704, 7.81], [10.147, 10.12, 5.495], [2.953, 4.531, 11.056], [7.987, 1.631, 8.326], [7.657, 6.452, 5.56], [0.04, 3.918, 8.967], [5.44, 9.821, 7.457], [5.764, 9.775, 5.85], [8.961, 4.293, 8.606], [4.742, 9.05, 11.954], [7.631, 10.176, 12.512], [0.717, 1.345, 9.386], [3.611, 1.467, 5.931], [2.461, 5.691, 5.418], [6.017, 8.825, 16.652], [8.666, 0.412, 7.529], [8.511, 2.056, 11.411], [1.766, 6.825, 7.665], [0.374, 10.377, 8.938], [6.324, 6.992, 7.604], [8.122, 4.544, 9.919], [2.565, 1.556, 14.135], [6.371, 1.542, 8.398], [6.106, 6.777, 5.998], [8.742, 0.867, 12.499], [8.414, 3.063, 7.676], [5.112, 5.533, 5.595], [0.95, 9.683, 15.166], [1.471, 6.856, 6.056], [6.157, 8.777, 9.667], [10.104, 9.36, 9.838], [4.819, 0.511, 5.254], [3.055, 2.973, 13.514], [8.879, 8.308, 6.935], [4.386, 3.78, 10.958], [3.632, 4.993, 7.642], [3.628, 3.132, 5.609], [3.022, 8.839, 13.815], [9.944, 2.84, 11.354], [9.65, 8.341, 11.16], [6.647, 9.954, 13.767], [1.202, 9.896, 6.001], [1.726, 8.403, 5.521], [7.797, 5.942, 10.709], [1.096, 9.805, 7.605], [4.09, 7.516, 8.685], [7.354, 10.024, 5.522], [7.151, 2.848, 11.796], [1.913, 3.321, 10.703], [0.51, 2.88, 10.138], [10.402, 6.494, 5.788], [4.12, 9.877, 23.358], [9.377, 9.872, 23.371], [5.267, 1.124, 23.792], [6.148, 9.877, 19.324], [4.261, 2.992, 17.285], [0.341, 2.872, 21.974], [9.568, 8.127, 20.006], [5.592, 6.376, 21.974], [5.263, 4.627, 23.788], [9.294, 4.162, 19.498], [4.116, 6.374, 23.358], [8.123, 2.872, 21.788], [0.6, 0.868, 16.656], [1.458, 1.124, 22.256], [6.65, 4.688, 20.126], [9.246, 8.224, 17.841], [0.741, 2.509, 17.775], [9.667, 6.073, 19.99], [0.344, 9.874, 21.975], [8.118, 6.376, 21.787], [2.502, 10.512, 17.199], [9.276, 1.597, 19.684], [2.759, 8.08, 17.947], [1.453, 8.123, 22.252], [2.708, 8.709, 15.992], [4.203, 4.838, 16.974], [6.464, 8.105, 20.25], [2.827, 1.129, 23.731], [2.379, 9.777, 19.216], [0.02, 8.118, 23.786], [2.318, 6.417, 19.171], [5.262, 8.124, 23.789], [9.559, 7.048, 16.168], [6.611, 1.129, 20.155], [8.081, 1.124, 23.749], [6.12, 6.385, 19.178], [4.117, 2.874, 23.36], [9.201, 4.604, 16.502], [2.866, 6.371, 21.769], [9.245, 1.191, 16.184], [1.454, 4.622, 22.253], [2.872, 9.885, 21.771], [8.127, 9.737, 18.708], [5.598, 9.877, 21.979], [0.364, 2.866, 19.611], [4.208, 10.512, 19.132], [2.823, 4.625, 23.727], [9.375, 2.87, 23.37], [0.338, 6.371, 21.97], [8.099, 3.117, 14.426], [8.078, 8.125, 23.744], [6.708, 4.625, 22.27], [0.02, 4.621, 23.788], [3.793, 0.697, 14.888], [2.87, 2.872, 21.77], [1.164, 4.639, 14.632], [2.824, 8.126, 23.721], [1.212, 0.867, 20.103], [9.646, 10.178, 20.044], [5.532, 3.82, 13.562], [9.372, 6.37, 23.369], [8.164, 6.558, 18.519], [8.077, 4.623, 23.744], [8.127, 9.882, 21.788], [0.616, 5.658, 16.276], [0.024, 1.121, 23.791], [1.754, 8.128, 20.206], [6.712, 1.125, 22.273], [2.237, 5.216, 17.457], [5.597, 2.874, 21.98], [6.707, 8.125, 22.27], [1.178, 4.819, 20.127], [3.732, 5.06, 15.058], [1.699, 7.156, 15.596], [1.384, 9.405, 13.414], [1.499, 1.895, 15.256], [6.146, 5.62, 17.217], [4.763, 9.926, 13.634], [0.285, 6.602, 18.361], [7.237, 4.434, 13.584], [7.192, 5.741, 14.815], [7.23, 2.783, 17.404], [7.476, 8.158, 16.417], [7.534, 2.888, 19.482], [4.201, 5.778, 18.966], [6.079, 10.41, 17.137], [5.257, 2.734, 12.202], [4.351, 1.047, 17.066], [5.509, 8.157, 18.034], [4.837, 8.77, 15.509], [7.89, 6.062, 16.408], [8.494, 2.832, 16.204], [0.221, 9.762, 18.205], [2.701, 5.22, 12.495], [1.88, 0.599, 12.973]]}, "run_times": ["melt and quench of 2 cells with the learned potential PET-MAD, 64 runs (167 atoms): 2,274 to 6,223 s each on 4 vCPUs (AMD EPYC, Intel Xeon).", "r²SCAN relaxation, 128 runs (167 atoms): 106 to 886 s each on 16 vCPUs (AMD EPYC, Intel Xeon).", "HSE06 single point, 4 runs (167 atoms): 436 to 831 s each on 16 vCPUs (AMD EPYC, Intel Xeon)."]}